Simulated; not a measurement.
{"formula": "TmPd2Sn", "space_group": "Fm-3m", "property": "orbital make-up of the electronic states", "method": {"name": "r²SCAN, with Löwdin's projections of the states", "program": "our DFT code", "known_error": "In our tests on 61 crystals, our DFT code and VASP agreed within 0.05 eV on a centre and 1 point on a share nine times in ten, but another choice of orbitals often changes a share by 10 to 60% of itself, and typically moves a centre by 0.1 eV, or by 0.3 for an early metal's d and 0.7 for a metal's p."}, "notes": ["Our DFT code projects the states on free atoms' orbitals, made orthogonal by Löwdin's method, and our own script averages over energy, so counts and shares are approximate.", "A shell's centre is the mean energy of the middle 80% of its filled states, over all its element's atoms, and its marks are the means around their 10% and 90% points. Its count includes its share of the bonds, so a formally empty shell has one too.", "Energies are from the Fermi level, and states are counted down to −12 eV, or −17 for Tm 5d, Sn 5s and Sn 5p. A shell may have gaps between its marks, so its centre is a mean and needn't be a level. Weight in a distant band can pull a mark far out, and the centre too.", "Densities of states are of both spins, and are converged to about 5%, except beside narrow peaks and in dips. Those at the Fermi level are averaged over about 0.1 eV, so beside a steep edge they take in its tail.", "The rest of the states lies in shells that aren't named, such as most elements' outer s, or in no orbital, as between the atoms. Most metals' empty p shells aren't projected on, so their neighbours' counts and shares take in part of that weight.", "The d shell of Tm is wide enough to take in part of the neighbours' states, so its weight in the filled states and at the Fermi level can be too high.", "These states are calculated without spin–orbit coupling, which would split Sn 5p.", "The remaining notes are on the crystal's structure and ground state.", "Tm is calculated as trivalent, with its 4f electrons held in the core, so their moment and levels are left out. Its PAW file is pslibrary's, regenerated with an added f projector that was set by agreement with VASP.", "The ground state's values with spin–orbit coupling are our DFT code's without it, plus the changes that VASP finds in r²SCAN, since our DFT code can't add it with our PAW files that hold 4f electrons in the core."], "values": {"filled_shells": {"Tm 5d": {"electrons_per_atom": 2.1, "centre_eV": -3.06, "lower_mark_eV": -6.7, "upper_mark_eV": -0.5}, "Pd 4d": {"electrons_per_atom": 9.3, "centre_eV": -3.37, "lower_mark_eV": -4.6, "upper_mark_eV": -2.0}, "Sn 5s": {"electrons_per_atom": 1.3, "centre_eV": -8.05, "lower_mark_eV": -9.2, "upper_mark_eV": -2.5}, "Sn 5p": {"electrons_per_atom": 2.9, "centre_eV": -3.23, "lower_mark_eV": -5.4, "upper_mark_eV": -0.5}}, "states_at_the_fermi_level_per_eV_per_atom": 0.42, "mean_states_per_eV_per_atom_in_ranges_from_the_fermi_level": {"−1.5 to 0 eV": 0.54, "−0.3 to 0 eV": 0.43, "0 to 0.3 eV": 0.42, "0 to 1.5 eV": 0.29}, "shares_at_the_fermi_level_percent": {"Sn 5p": 31, "Pd 4d": 31, "Tm 5d": 29, "Sn 5s": 2, "the rest": 8}, "states_at_the_fermi_level_per_eV_per_atom_of_its_element": {"Tm 5d": 0.48, "Pd 4d": 0.26, "Sn 5s": 0.032, "Sn 5p": 0.51}}, "structure": {"cell": {"a": 6.681}, "sites": [["Tm", "4a", 0, 0, 0], ["Pd", "8c", 0.25, 0.25, 0.25], ["Sn", "4b", 0.5, 0.5, 0.5]], "relaxed_in": "r²SCAN", "starting_structure": "a measured one from the Crystallography Open Database"}, "ground_state": {"method": "r²SCAN", "program": "our DFT code", "energy_above_hull_meV_per_atom": 0, "magnetic_order_without_4f_moments": "none"}, "notes_on_the_results": {"notes": ["Within 1.5 eV of the Fermi level the density of states, per eV and atom and averaged over about 0.1 eV, is highest (1.02) at −1.15 eV. It stays above half of that from −1.28 to −0.58 eV. Within 1.5 eV of the Fermi level it is lowest (0.15) at −1.45 eV."]}, "run_times": {"this_property": ["Our DFT code, r²SCAN single point with density of states (4 atoms, 9×9×9 k-mesh, 17×17×17 k-mesh for the density of states): 12 s on 4 vCPUs (AMD EPYC)."]}}